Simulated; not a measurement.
{"formula": "SrCo2Ga2B", "space_group": "P4/mmm", "property": "optical response and colour of a metal", "method": {"name": "r²SCAN", "program": "dft", "known_error": "In our tests on 21 metals, its reflectance near 633 nm missed the measured one by 4 percentage points in the median, but by 19 to 28 in copper, TiN and AuAl₂, and in an earlier test by 38 in VN."}, "notes": ["The spectrum is that of independent particles, without local fields or spin–orbit coupling. The free electrons' damping isn't calculated, but taken as 0.1 eV. The transitions between bands are smeared by 0.1 eV, and their lifetimes, which would smooth peaks and dips, are left out.", "A reflectance is a flat surface's at normal incidence, and the colour is that of its mirror reflection in daylight. They and ε are means over polarisations. The film is free-standing and has that mean ε, and the sunlight is AM1.5G. The sphere is far smaller than the wavelength, and a value for a range is a mean over photon energy. The dip is the lowest clear local minimum from 390 to 750 nm, and its place is only rough.", "These are the figures of the magnetic order that is given, and can change much with that order. The plasma energy and colour can be far off if the moments are false.", "The lowest plasmon is taken as the first energy at which ε₁ rises through zero with an ε₂ under 2, or under 5 if that zero is sharp. The strongest peak of energy loss can lie far higher. Over 8 eV ε₁ often grazes zero, so the plasmon can be many eV wide, and another zero could have counted. Its energy hasn't been tested against measurement.", "The remaining notes are on the crystal's structure and ground state.", "r²SCAN puts the magnetic metals Cr, Fe and Co too low in energy beside many of their compounds, so one that has been made can seem unstable, most of all where that element is among its competing phases.", "r²SCAN can give a metal moments that are too large, or that the real one lacks, and can choose the wrong order."], "structure": {"cell": {"a": 3.964, "c": 5.797}, "sites": [["Sr", "1a", 0, 0, 0], ["Co", "2e", 0, 0.5, 0.5], ["Ga", "2h", 0.5, 0.5, 0.2531], ["B", "1b", 0, 0, 0.5]], "relaxed_in": "r²SCAN", "starting_structure": "a calculated one from the Alexandria database"}, "values": {"unscreened_plasma_energy_of_free_electrons_eV": 3.08, "least_unscreened_plasma_energy_over_polarisations_eV": 1.54, "polarisation_of_plasmon_and_onset": "across c", "lowest_plasmon_eV": 14.41, "interband_onset_eV": null, "reflectance_percent": {"450 nm": 40, "550 nm": 40, "633 nm": 38, "650 nm": 39}, "permittivity_at_633_nm": {"ε1": 5.1, "ε2": 10}, "dip_in_reflectance": {"wavelength_nm": 610, "reflectance_percent": 38}, "interband_ε2": {"0.5 eV": 37, "0.75 eV": 29, "1 eV": 33, "1.25 eV": 15, "1.5 eV": 11, "2 eV": 9.9, "3 eV": 13, "5 eV": 7.5}, "colour_CIELAB": {"L*": 69, "a*": -2, "b*": -1, "C*": 2}, "sunlight_absorbed_by_an_opaque_piece_percent": 52, "daylight_through_a_10_nm_film_percent": 36, "width_of_hyperbolic_range_eV": 0.0, "absorption_of_a_small_sphere_in_water_um2_per_um3": {"400 to 700 nm": 14, "700 to 1350 nm": 8.7}, "mean_interband_ε2_from_800_to_2500_nm": 24}, "ground_state": {"method": "r²SCAN", "program": "dft", "energy_above_hull_meV_per_atom": 116, "magnetic_order": "antiferromagnetic"}, "notes_on_the_results": {"notes": ["The free electrons' plasma energy is 3.08 eV (3.6 across c and 1.5 along c). The plasmon is given for light polarised across c, where the crystal conducts best. That polarisation's ε₁ first rises through zero at 1.55 eV, but with an ε₂ of 11 that is too damped to count as a plasmon. The lowest zero that is sharp, or has little loss, is the plasmon at 14.41 eV.", "Up to 8 eV, the mean ε₂ of the transitions between bands has a local peak of 15 at 2.5 eV. For light polarised across c, the ε₂ of the transitions between bands is already over 1 at 0.3 eV, the lowest energy that is looked at, so no onset is given. A clear window, in which it stays under 1 just above the plasmon, is looked for only where the plasmon lies under 5 eV.", "At 633 nm, depending on the polarisation, it reflects 39% across c and 37% along c, a contrast of 2 points.", "The absorption of a small sphere of it in water has no strong, clear peak between 0.5 and 5 eV, but rises to 69 μm² per μm³ by 5 eV. The sphere's plasmon needs ε₁ near −3.5 and a small ε₂.", "From 3.00 eV to 4.08 eV, ε₁ is negative for one polarisation and positive for another, and that is the widest of several such stretches. But to count as hyperbolic it has to be larger in size than ε₂ in both, and no such range is 0.05 eV wide. Within that stretch it comes nearest at 3.40 eV, where ε is 5.9 + 14i across c and −6.1 + 14i along c."]}, "run_times": {"this_property": ["r²SCAN single point with independent-particle optics (12 atoms, 600 k-points, 300-point k-mesh for the optics, 162 bands, k·p interpolation between the k-points, spin-polarised): 65 s on 16 vCPUs (AMD EPYC)."]}}